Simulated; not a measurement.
{"material": "amorphous In₅₈Sn₃₃Ga₉ oxide", "nominal_atomic_percent": {"Ga": 3.38, "In": 21.76, "O": 62.48, "Sn": 12.38}, "how_its_cells_were_made": "The learned potential PET-MAD-S 1.6 cooled 6 melts of about 100 atoms (starting temperature 3600 to 4300 K) at 79 to 94 K/ps, with its pressure corrected to DFT's, to 45% of their starting temperature, and then to 300 K in a few ps. VASP, in r²SCAN+rVV10 without spin, then relaxed each glass's atoms and volume at 0 K. Springs kept the hot anions from pairing. So fast a quench leaves more disorder than a real glass has, and the composition may really crystallise or unmix.", "cell": "Number 4 of 6. One cell's values scatter about the glass's.", "atoms_in_the_cell": {"Ga": 4, "In": 22, "O": 63, "Sn": 12}, "structure": {"method": "A learned potential's quench, last relaxed in r²SCAN+rVV10 by our DFT code.", "cubic_cell_side_angstrom": 10.89, "positions_angstrom": {"Ga": [[3.16, 9.82, 7.11], [7.27, 0.49, 10.55], [4.95, 7.14, 7.53], [7.52, 8.78, 1.9]], "In": [[5.0, 1.2, 5.5], [0.5, 4.86, 9.77], [4.91, 6.1, 2.27], [10.21, 0.32, 1.73], [8.41, 10.47, 4.41], [2.24, 2.35, 1.02], [0.07, 5.08, 5.88], [8.98, 8.42, 9.29], [1.21, 7.81, 9.16], [2.29, 0.03, 4.06], [2.91, 6.42, 5.18], [2.15, 10.77, 9.9], [10.73, 8.02, 3.55], [5.93, 4.97, 5.65], [5.15, 8.11, 10.51], [9.17, 6.28, 0.69], [3.69, 5.11, 10.04], [2.1, 2.73, 7.29], [7.98, 2.2, 6.65], [8.28, 7.75, 6.18], [6.77, 3.72, 0.48], [7.11, 2.46, 3.34]], "O": [[8.03, 5.01, 10.27], [2.26, 4.32, 5.7], [2.06, 5.95, 8.94], [4.06, 7.51, 3.66], [3.14, 0.81, 8.06], [0.74, 1.06, 0.29], [3.51, 6.97, 0.63], [2.93, 1.69, 5.4], [8.06, 6.95, 8.1], [7.78, 9.75, 6.5], [8.96, 1.4, 3.09], [1.57, 9.26, 3.03], [10.47, 4.5, 3.71], [9.04, 6.85, 2.72], [4.29, 5.63, 6.6], [6.14, 7.58, 1.39], [2.15, 4.34, 0.48], [6.54, 2.21, 10.02], [3.31, 1.47, 2.65], [3.07, 5.11, 3.2], [5.09, 3.18, 4.62], [0.93, 6.93, 2.02], [5.74, 8.55, 8.52], [0.18, 2.93, 6.08], [6.19, 7.37, 5.97], [8.96, 5.95, 5.5], [5.54, 10.82, 9.62], [0.92, 2.89, 9.13], [9.57, 0.81, 5.86], [4.93, 10.17, 6.38], [4.49, 10.46, 3.81], [3.64, 8.12, 6.33], [8.92, 2.73, 8.45], [8.44, 3.35, 4.84], [10.49, 4.63, 0.81], [5.89, 2.01, 1.8], [10.54, 8.59, 7.87], [8.11, 10.39, 9.13], [7.98, 4.01, 2.13], [6.98, 8.99, 3.78], [8.41, 8.22, 0.33], [3.88, 9.62, 0.93], [0.89, 6.78, 5.0], [1.68, 10.18, 6.01], [3.64, 1.24, 10.84], [9.86, 9.01, 5.21], [2.81, 9.11, 8.77], [0.28, 0.26, 8.48], [6.46, 5.52, 3.76], [6.06, 1.42, 7.42], [10.42, 6.85, 9.99], [5.05, 6.37, 9.23], [1.4, 3.08, 2.9], [9.01, 1.16, 0.14], [7.07, 4.14, 7.15], [6.69, 10.41, 1.2], [10.34, 5.09, 7.88], [3.76, 3.4, 8.67], [1.21, 9.12, 0.02], [0.43, 0.76, 3.57], [6.97, 1.08, 4.92], [9.29, 9.55, 2.57], [4.99, 4.63, 0.79]], "Sn": [[10.68, 10.21, 6.71], [10.24, 1.68, 9.52], [3.09, 3.28, 4.11], [6.46, 10.26, 7.88], [4.82, 0.32, 1.75], [1.06, 4.96, 2.2], [8.49, 5.2, 3.69], [4.76, 1.75, 9.12], [8.42, 4.97, 8.33], [10.34, 2.35, 4.32], [2.36, 8.34, 1.48], [5.22, 8.73, 4.77]]}}, "density": {"method": "The volume that VASP's r²SCAN+rVV10 gave after the learned potential's quench.", "known_error": "It was 4% from the measured density (root mean square) in 45 oxide glasses and dense films.", "g_per_cm3": 6.73}, "thermal_conductivity": {"method": "Calculated by the harmonic theory of Allen and Feldman, in r²SCAN+rVV10 without spin, by our plane-wave PAW DFT code. That relaxed the cell's atoms again at its volume, to 0.003 eV/Å, and found its force constants by perturbation theory, at 500 eV and Γ. They were interpolated to 4×4×4 wavevectors, with the long-ranged forces of the Born charges. A mode's diffusivity sums its couplings to the others by the heat flux, and we gave that sum's delta function a Gaussian's standard deviation of 1 meV, which is four spacings of the lower half of the modes. The modes have Bose–Einstein statistics, and the structure is frozen at every temperature. Anharmonicity, the long free paths of sound waves, any electrons' heat and a film's interfaces are left out.", "known_error": "It usually reads low, and it failed its check on films. For about 55 bulk oxide glasses at room temperature, it gave a median 0.8 of the measured value, and 0.65 to 1.1 for eight in ten. About a quarter of those were measured as diffusivities, which we multiplied by our own heat capacities. For 19 oxide and nitride films the median was 0.8 too, but that range was 0.5 to 1.6, and it predicted the changes between one laboratory's films no better than assuming none. In–Zn and In–Ga–Zn oxides read 0.45 to 0.75, and no oxide of Hf or Zr could be checked. Other temperatures are nearly unchecked, and the cold values can be much lower still, as Si₃N₄'s was at 100 K.", "at_300_k_w_per_m_k": 0.809, "along_x_y_and_z_at_300_k_w_per_m_k": [0.764, 0.807, 0.856], "by_temperature_w_per_m_k": {"100 K": 0.439, "150 K": 0.586, "200 K": 0.688, "250 K": 0.76, "300 K": 0.809, "400 K": 0.869, "500 K": 0.902, "600 K": 0.921}}, "dielectric_response": {"method": "Perturbation theory in r²SCAN+rVV10 by our DFT code, on a shifted 2×2×2 mesh, with the ions' part from the harmonic modes at Γ. One soft mode can dominate that part in a cell.", "known_error": "These weren't themselves checked against measurements. In 356 oxide cells both constants were a median 2% above those of a method in VASP, whose static constant erred by about 25% against measured oxides. That one was 1.6 to 1.8 times too high for five of nine films with much La or Zr, and only 0.4 to 0.6 of the four highest measured constants, those of Nb₂O₅, SrTa₂O₆, LaLuO₃ and a bismuth borate.", "electronic_dielectric_constant": 4.43, "static_dielectric_constant": 14.8, "mean_born_charges_e": {"Ga": 3.16, "In": 3.31, "O": -2.12, "Sn": 4.01}}, "run_times": ["r²SCAN+rVV10 relaxation, perturbation theory with a field and Allen–Feldman sums in our DFT code (101 atoms): 740 s on 16 vCPUs (AMD EPYC)."]}